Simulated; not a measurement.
{"formula": "NdCo4B4", "space_group": "P4_2/n", "property": "altermagnetism and spin splitting", "method": {"name": "r²SCAN", "program": "our DFT code", "known_error": "Its classing of a given order agreed with a second analysis for all 137 antiferromagnets in our tests, so it is as sure as the calculated order and structure."}, "notes": ["The class leaves out the moments of the 4f electrons that are held in the core, and so holds only while those have no order of their own.", "The remaining notes are on the crystal's structure and ground state.", "Nd is calculated as trivalent, with its 4f electrons held in the core, so their moment and levels are left out. Its PAW file is pslibrary's, regenerated with an added f projector that was set by agreement with VASP."], "caution": "The crystal's structure or ground state is in some doubt; see the notes after the results.", "values": {"is_altermagnet_without_4f_moments": false, "largest_spin_moment_within_a_sphere_without_4f_moments_μB": 0.57}, "structure": {"origin_choice": 2, "cell": {"a": 7.038, "c": 3.764}, "sites": [["Nd", "2a", 0.25, 0.25, 0.25], ["Co", "8g", 0.1085, 0.6355, 0.1451], ["B", "8g", 0.0463, 0.9121, 0.1477]], "relaxed_in": "r²SCAN", "starting_structure": "a measured one from the Crystallography Open Database"}, "ground_state": {"method": "r²SCAN", "program": "our DFT code", "energy_above_hull_meV_per_atom": 0, "magnetic_order_without_4f_moments": "antiferromagnetic", "kind_of_order_is_decided_in_this_method": false}, "notes_on_the_results": {"notes": ["In the calculated order, spins are parallel out to 2.56 Å, and opposed in half of the Co–Co pairs at 2.61 Å and in none at 2.68 Å. The real crystal's pattern can be another.", "It isn't an altermagnet, since a translation takes one spin's atoms to the other's, which makes the two spins' bands the same at every k-point. None of the orders that were searched is one.", "The remaining notes are on the crystal's structure and ground state.", "Learned potentials relaxed some other structures of this formula and put them higher, and DFT didn't calculate them, so one may still be lower.", "The magnetic order is undecided, since the lowest states are too close to rank with confidence. DFT often gives a metal weak moments, outside its 4f shells, that the real one lacks, so this one's may not be real."]}}